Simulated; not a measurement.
{"formula": "BiMnGaO5", "space_group": "Pbam", "property": "magnetic ground state among collinear orders", "method": {"name": "r²SCAN+U (U = 1.7 eV on Mn)", "program": "dft", "known_error": "On oxides and halides with a U in our tests, it told rightly whether a magnet has a net moment or is an antiferromagnet in 158 of 184, missed measured ordered moments by 0.3 μB on average, and gave an order to 10 of 11 that really have none. Its competing phases and elements may have used one too. Put on one zero, their energies agreed within 0.13 meV per atom in nine of ten, but about one magnetic run in fifty ended in another state."}, "notes": ["The moments are spins alone, and a site's is that within a sphere whose radius is about 0.4 of its atom's shortest bond.", "The values with spin–orbit coupling rest on a further run, with no atom moved and the spins started along c. All the others leave it out.", "In our tests on oxides, the gap in r²SCAN with a U missed measured ones by 0.5 eV on average, and was about as often too wide as too narrow."], "caution": "Some of these results are doubtful; see the notes after them.", "structure": {"cell": {"a": 7.479, "b": 8.577, "c": 5.746}, "sites": [["Bi", "4g", 0.1451, 0.3355, 0], ["Mn", "4e", 0, 0, 0.2549], ["Ga", "4h", 0.1121, 0.6455, 0.5], ["O", "4f", 0, 0.5, 0.2824], ["O", "4g", 0.1547, 0.0531, 0], ["O", "4h", 0.1491, 0.0712, 0.5], ["O", "8i", 0.1079, 0.7988, 0.2531]], "relaxed_in": "r²SCAN+U (U = 1.7 eV on Mn)", "starting_structure": "a guess, made by putting other elements into another crystal's structure, and relaxing or resizing it with learned potentials"}, "values": {"magnetic_order": "antiferromagnetic", "kind_of_order_is_decided_in_this_method": true, "net_moment_μB_per_formula_unit": 0.0, "site_moments_μB": {"Mn": [2.6, -2.6]}, "with_spin_orbit": {"sizes_of_spin_moments_μB": {"Mn": 2.59}}, "without_it_on_the_same_k_points": {"sizes_of_spin_moments_μB": {"Mn": 2.6}}, "list_of_orders": [{"order": "the ground state's order (spins opposed in none of the Mn–Mn pairs at 2.82 Å, none at 2.93 Å, all at 5.69 Å and none at 7.48 Å)", "energy_meV_per_magnetic_atom": -5.2}, {"order": "spins opposed in all of the Mn–Mn pairs at 2.82 Å, none at 2.93 Å, all at 5.69 Å and none at 7.48 Å", "energy_meV_per_magnetic_atom": -3.7}, {"order": "spins opposed in none of the Mn–Mn pairs at 2.82 Å, none at 2.93 Å, half at 5.69 Å and none at 7.48 Å", "energy_meV_per_magnetic_atom": -2.7}, {"order": "spins opposed in none of the Mn–Mn pairs at 2.82 Å, none at 2.93 Å, half at 5.69 Å and all at 7.48 Å", "energy_meV_per_magnetic_atom": -2.7}, {"order": "parallel spins", "energy_meV_per_magnetic_atom": 0}]}, "ground_state": {"method": "r²SCAN+U", "program": "dft", "energy_above_hull_meV_per_atom": 0}, "notes_on_the_results": {"notes": ["By their coarse meshes of k-points, the list's energies can be several meV off.", "Spins are parallel out to 2.93 Å, and opposed in all of the Mn–Mn pairs at 5.69 Å and in none at 5.75 Å. The spins form alternating (010) layers, 4.3 Å apart.", "This is the lowest state found from 18 collinear starts. The list's distances and energies, per Mn, are from rougher runs with fewer k-points, on the structure relaxed from parallel spins. With the full k-points, and relaxed only where that promised a gain, this state lies 5.2 meV per Mn below parallel spins. Relaxing this order promised next to no gain, so its structure is the one to which the parallel start relaxed. In rougher runs, whose k-points may differ, another magnetic order has nearly the lowest one's energy, and a gap in r²SCAN+U that is about 0.3 eV narrower. The list leaves out further states, from −1.8 up."]}}